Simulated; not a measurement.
{"formula": "ZrV4Ru5", "space_group": "P4/mmm", "property": "orbital make-up of the electronic states", "method": {"name": "r²SCAN, with Löwdin's projections of the states", "program": "our DFT code", "known_error": "In our tests on 61 crystals, our DFT code and VASP agreed within 0.05 eV on a centre and 1 point on a share nine times in ten, but another choice of orbitals often changes a share by 10 to 60% of itself, and typically moves a centre by 0.1 eV, or by 0.3 for an early metal's d and 0.7 for a metal's p."}, "notes": ["Our DFT code projects the states on free atoms' orbitals, made orthogonal by Löwdin's method, and our own script averages over energy, so counts and shares are approximate.", "A shell's centre is the mean energy of the middle 80% of its filled states, over all its element's atoms, and its marks are the means around their 10% and 90% points. Its count includes its share of the bonds, so a formally empty shell has one too.", "Energies are from the Fermi level, and states are counted down to −12 eV, or −17 for Zr 4d and V 3d. A shell may have gaps between its marks, so its centre is a mean and needn't be a level. Weight in a distant band can pull a mark far out, and the centre too.", "Densities of states are of both spins, and are converged to about 5%, except beside narrow peaks and in dips. Those at the Fermi level are averaged over about 0.1 eV, so beside a steep edge they take in its tail.", "The rest of the states lies in shells that aren't named, such as most elements' outer s, or in no orbital, as between the atoms. Most metals' empty p shells aren't projected on, so their neighbours' counts and shares take in part of that weight.", "The remaining notes are on the crystal's structure and ground state.", "r²SCAN can give a metal moments that are too large, or that the real one lacks, and can choose the wrong order."], "caution": "The crystal's structure or ground state is in some doubt; see the notes after the results.", "structure": {"cell": {"a": 2.978, "c": 16.047}, "sites": [["Zr", "1a", 0, 0, 0], ["V", "2g", 0, 0, 0.2131], ["V", "2g", 0, 0, 0.405], ["Ru", "1d", 0.5, 0.5, 0.5], ["Ru", "2h", 0.5, 0.5, 0.1311], ["Ru", "2h", 0.5, 0.5, 0.3139]], "relaxed_in": "r²SCAN", "starting_structure": "a calculated one from the Alexandria database"}, "values": {"filled_shells": {"Zr 4d": {"electrons_per_atom": 3.1, "centre_eV": -1.99, "lower_mark_eV": -4.3, "upper_mark_eV": -0.3}, "V 3d": {"electrons_per_atom": 3.8, "centre_eV": -2.87, "lower_mark_eV": -5.0, "upper_mark_eV": -0.5}, "Ru 4d": {"electrons_per_atom": 7.3, "centre_eV": -3.35, "lower_mark_eV": -5.1, "upper_mark_eV": -1.5}}, "states_at_the_fermi_level_per_eV_per_atom": 0.87, "mean_states_per_eV_per_atom_in_ranges_from_the_fermi_level": {"−1.5 to 0 eV": 0.62, "−0.3 to 0 eV": 0.8, "0 to 0.3 eV": 1.12, "0 to 1.5 eV": 1.62}, "shares_at_the_fermi_level_percent": {"V 3d": 54, "Ru 4d": 28, "Zr 4d": 10, "the rest": 9}, "states_at_the_fermi_level_per_eV_per_atom_of_its_element": {"Zr 4d": 0.87, "V 3d": 1.17, "Ru 4d": 0.49}}, "ground_state": {"method": "r²SCAN", "program": "our DFT code", "energy_above_hull_meV_per_atom": 45, "magnetic_order": "antiferromagnetic", "kind_of_order_is_decided_in_this_method": false}, "notes_on_the_results": {"notes": ["Within 1.5 eV of the Fermi level the density of states, per eV and atom and averaged over about 0.1 eV, is highest (1.98) at +0.75 eV. Within 1.5 eV of the Fermi level it is lowest (0.38) at −0.75 eV.", "The remaining notes are on the crystal's structure and ground state.", "The magnetic order is undecided, since the lowest states are too close to rank with confidence."]}, "run_times": {"this_property": ["Our DFT code, r²SCAN single point with density of states (20 atoms, 432 k-points, 1,452-point k-mesh for the density of states, spin-polarised): 1.9 min on 16 vCPUs (AMD EPYC)."]}}